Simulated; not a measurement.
{"formula": "Ti6IrPt5", "space_group": "C2/m", "property": "plasma frequency and Fermi velocity", "method": {"name": "r²SCAN", "program": "The DFT code and BoltzTraP2 26.3.1", "known_error": "In our tests on 28 metals, its plasma frequencies missed the measured ones by 13% in the median and were mostly too high, most of all in the magnets Fe and FeSn, at 1.7 and 2.6 times the measured."}, "notes": ["BoltzTraP2 interpolated the bands from 10226 irreducible k-points. The sums over the Fermi surface are at 300 K, without spin–orbit coupling. The plasma frequency is Drude's, unscreened. All electrons are taken to have one mean free path λ, which isn't calculated. Correlations that make electrons heavier are left out.", "These are the figures of the magnetic order that is given, and can change much with that order.", "The remaining notes are on the crystal's structure and ground state.", "r²SCAN can give a metal moments that are too large, or that the real one lacks, and can choose the wrong order."], "structure": {"cell": {"a": 13.647, "b": 5.661, "c": 4.752, "beta": 92.55}, "sites": [["Ti", "4g", 0, 0.2471, 0], ["Ti", "8j", 0.164, 0.2482, 0.6661], ["Ir", "2c", 0, 0, 0.5], ["Pt", "2d", 0, 0.5, 0.5], ["Pt", "4i", 0.1683, 0, 0.169], ["Pt", "4i", 0.3328, 0, 0.8322]], "relaxed_in": "r²SCAN", "starting_structure": "a calculated one from the Alexandria database"}, "values": {"plasma_frequency_eV": 4.24, "rms_fermi_velocity_1e5_m_per_s": 4.25, "resistivity_times_mean_free_path_1e-16_ohm_m2": 12.7, "lowest_plasma_frequency_eV": 3.87, "highest_plasma_frequency_eV": 4.54, "resistivity_times_mean_free_path_along_best_axis_1e-16_ohm_m2": 11.3, "resistivity_times_mean_free_path_along_worst_axis_1e-16_ohm_m2": 14.9}, "ground_state": {"method": "r²SCAN", "program": "dft", "energy_above_hull_meV_per_atom": 21, "magnetic_order": "antiferromagnetic"}, "notes_on_the_results": {"notes": ["The plasma frequency is 4.54 eV along b, 4.28 at 21° from the normal to the ab plane and 3.87 at 2° from [10−1], with a root mean square of 4.24. On their own k-mesh, these sums have 0.58 states per eV and atom at the Fermi level.", "The resistivity times λ is 11.3 × 10⁻¹⁶ Ω m² along b, 12.4 at 24° from the normal to the ab plane and 14.9 at 5° from [10−1], with a harmonic mean of 12.7."]}, "run_times": {"this_property": ["r²SCAN single point with band energies, 57 runs (24 atoms, 288 k-points, spin-polarised): from 76 s (bands at 59 k-points) to 8.4 min (bands at 320 k-points) on 16 vCPUs (AMD EPYC), summing to 3.1 h.", "BoltzTraP2, band interpolation and Boltzmann transport, 4 runs (24 atoms, 32 bands): from 6 s (59 irreducible k-points) to 15 s (1,214 irreducible k-points) on 4 vCPUs (AMD EPYC), summing to 33 s.", "BoltzTraP2, band interpolation and Boltzmann transport, 2 runs (24 atoms, 32 bands): 44 s (3,588 irreducible k-points) and 4.9 min (10,226 irreducible k-points) on 32 vCPUs (AMD EPYC).", "Together these used 52 vCPU-hours."]}}